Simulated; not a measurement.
{"formula": "ScAgAuAl", "space_group": "F-43m", "property": "optical response and colour of a metal", "method": {"name": "r²SCAN", "program": "dft", "known_error": "In our tests on 21 metals, its reflectance near 633 nm missed the measured one by 4 percentage points in the median, but by 19 to 28 in copper, TiN and AuAl₂, and in an earlier test by 38 in VN."}, "notes": ["The spectrum is that of independent particles, without local fields or spin–orbit coupling. The free electrons' damping isn't calculated, but taken as 0.1 eV. The transitions between bands are smeared by 0.1 eV, and their lifetimes, which would smooth peaks and dips, are left out.", "A reflectance is a flat surface's at normal incidence, and the colour is that of its mirror reflection in daylight. They and ε are means over polarisations. The film is free-standing and has that mean ε, and the sunlight is AM1.5G. The sphere is far smaller than the wavelength, and a value for a range is a mean over photon energy.", "r²SCAN puts the filled d bands of Ag and Au too high, so any transitions from them begin too low, in a true metal by some tenths of an eV.", "The lowest plasmon is taken as the first energy at which ε₁ rises through zero with an ε₂ under 2, or under 5 if that zero is sharp. The strongest peak of energy loss can lie far higher. Over 8 eV ε₁ often grazes zero, so the plasmon can be many eV wide, and another zero could have counted. Its energy hasn't been tested against measurement."], "structure": {"cell": {"a": 6.544}, "sites": [["Sc", "4a", 0, 0, 0], ["Ag", "4c", 0.25, 0.25, 0.25], ["Au", "4d", 0.75, 0.75, 0.75], ["Al", "4b", 0.5, 0.5, 0.5]], "relaxed_in": "r²SCAN", "starting_structure": "a calculated one from the Alexandria database"}, "values": {"unscreened_plasma_energy_of_free_electrons_eV": 4.96, "lowest_plasmon_eV": 12.57, "interband_onset_eV": null, "reflectance_percent": {"450 nm": 43, "550 nm": 53, "633 nm": 55, "650 nm": 56}, "permittivity_at_633_nm": {"ε1": -2.6, "ε2": 18}, "interband_ε2": {"0.5 eV": 6.1, "0.75 eV": 18, "1 eV": 19, "1.25 eV": 35, "1.5 eV": 28, "2 eV": 18, "3 eV": 11, "5 eV": 6.8}, "plasmonic_quality_−ε1/ε2_at_633_nm": 0.14, "colour_CIELAB": {"L*": 78, "a*": 0, "b*": 10, "C*": 10}, "sunlight_absorbed_by_an_opaque_piece_percent": 44, "daylight_through_a_10_nm_film_percent": 29, "absorption_of_a_small_sphere_in_water_um2_per_um3": {"400 to 700 nm": 19, "700 to 1350 nm": 5.0}, "mean_interband_ε2_from_800_to_2500_nm": 23}, "ground_state": {"method": "r²SCAN", "program": "dft", "energy_above_hull_meV_per_atom": 62, "magnetic_order": "none"}, "notes_on_the_results": {"notes": ["The mean ε₁ first rises through zero at 0.90 eV, but with an ε₂ of 21 that is too damped to count as a plasmon. The lowest zero that is sharp, or has little loss, is the plasmon at 12.57 eV.", "Up to 8 eV, the mean ε₂ of the transitions between bands has local peaks of 35 at 1.3 eV and 8.8 at 5.4 eV. It is already over 1 at 0.3 eV, the lowest energy that is looked at, so no onset is given. A clear window, in which it stays under 1 just above the plasmon, is looked for only where the plasmon lies under 5 eV.", "Between 0.5 and 5 eV, a small sphere of it in water absorbs with its most prominent peak at 4.85 eV, where its cross-section for each volume is 70 μm² per μm³ and ε is −1.6 + 6.9i. The sphere's plasmon needs ε₁ near −3.5 and a small ε₂."]}, "run_times": {"this_property": ["r²SCAN single point with independent-particle optics (4 atoms, 1,024 k-points, 54 bands, k·p interpolation between the k-points): 18 s on 4 vCPUs (AMD EPYC)."]}}